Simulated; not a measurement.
{"formula": "Fe2Co3Ga", "space_group": "P-3m1", "property": "electric field gradients and quadrupole couplings", "method": {"name": "r²SCAN", "program": "dft", "known_error": "In our tests on 74 crystals, none a known magnet or with a U, 83 quadrupole couplings lay typically 10% from the measured ones, but small ones can be far off, and in four salts with nearly degenerate d orbitals Fe's Mössbauer splittings were mostly 1.6 to 3 times too large."}, "notes": ["The gradients are for atoms at rest. Vzz is the tensor's principal value of largest size. A coupling is the size of eQVzz/h, for the isotope's tabulated quadrupole moment Q (Stone, IAEA, INDC(NDS)-0833, 2021). A site's number counts its element's sites in the structure's order.", "The gradients are those of the magnetic state, whose order, uneven filling of the orbitals or slight distortion can give a site a gradient or an asymmetry that the structure's symmetry forbids. Where it makes a site's atoms differ, the largest is given. An NQR line leaves out the hyperfine field of that order, which would split it.", "The remaining notes are on the crystal's structure and ground state.", "r²SCAN can give a metal moments that are too large, or that the real one lacks, and can choose the wrong order."], "caution": "Some of these results are doubtful; see the notes after them.", "values": {"sites": {"Fe1": {"Vzz_1e21_V_per_m2": -0.75, "asymmetry": 0.0}, "Fe2": {"Vzz_1e21_V_per_m2": 0.76, "asymmetry": 0.0}, "Fe3": {"Vzz_1e21_V_per_m2": -0.36, "asymmetry": 0.0}, "Co1": {"Vzz_1e21_V_per_m2": null}, "Co2": {"Vzz_1e21_V_per_m2": 0.43, "asymmetry": 0.0, "isotope": "59Co", "quadrupole_coupling_size_MHz": 4.35, "highest_NQR_line_MHz": 0.932}, "Co3": {"Vzz_1e21_V_per_m2": 0.32, "asymmetry": 0.0, "isotope": "59Co", "quadrupole_coupling_size_MHz": 3.27, "highest_NQR_line_MHz": 0.702}, "Ga": {"Vzz_1e21_V_per_m2": 0.62, "asymmetry": 0.0, "Vzz_axis": "along c (towards a neighbouring Co)", "isotope": "69Ga", "quadrupole_coupling_size_MHz": 2.55, "highest_NQR_line_MHz": 1.28}}}, "structure": {"cell": {"a": 4.011, "c": 9.839}, "sites": [["Fe", "1a", 0, 0, 0], ["Fe", "1b", 0, 0, 0.5], ["Fe", "2d", "1/3", "2/3", 0.169], ["Co", "2c", 0, 0, 0.2455], ["Co", "2d", "1/3", "2/3", 0.4168], ["Co", "2d", "1/3", "2/3", 0.9212], ["Ga", "2d", "1/3", "2/3", 0.6665]], "relaxed_in": "r²SCAN", "starting_structure": "a calculated one from the Alexandria database"}, "ground_state": {"method": "r²SCAN", "program": "dft", "energy_above_hull_meV_per_atom": 0, "magnetic_order": "ferromagnetic"}, "notes_on_the_results": {"notes": ["In 10²¹ V/m², Vzz comes out as −0.33 (asymmetry 0.00) at Co1. That isn't given as a value, since it changes much with the k-points.", "At Ga, a coarser mesh of k-points changes the gradient by 9%.", "By Löwdin's projections, Ga's p orbital along the axis of Vzz holds 0.99 electrons, and the two across it 0.99 each on average. These counts move charge from anions to cations, so they compare only between sites with like neighbours, and to about 0.03 electron. In our tests an imbalance of under 0.2 electron followed the gradient poorly.", "At Fe1, Fe2, Fe3, Co2 and Co3, a coarser mesh of k-points may change the gradient by up to a quarter, or by 0.04 × 10²¹ V/m² where it is small."]}, "run_times": {"this_property": ["r²SCAN single point with electric field gradients, 2 runs (12 atoms, spin-polarised): 34 s (576 k-points) and 76 s (1,701 k-points) on 16 vCPUs (AMD EPYC).", "r²SCAN single point (12 atoms, 576 k-points, spin-polarised): 38 s on 16 vCPUs (AMD EPYC).", "Together these used 39 vCPU-minutes."]}}